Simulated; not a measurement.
{"formula": "Ba2CrO4", "space_group": "P2_1/c", "property": "spontaneous polarisation and its reversal", "method": {"name": "the symmetry of the structure as r²SCAN+U (U = 1 eV on Cr) relaxed it, within 0.03 Å", "program": "dft", "known_error": "A shallow polar well can be lost in this method, as that of SbSI, a real ferroelectric, was in our tests."}, "notes": ["The remaining notes are on the crystal's structure and ground state.", "In our tests on oxides, the gap in r²SCAN with a U missed measured ones by 0.5 eV on average, and was about as often too wide as too narrow.", "r²SCAN+U can choose the wrong magnetic order, or give one to a crystal that really has none.", "With a U, an order of the d orbitals can distort a crystal far more than it really does."], "caution": "The crystal's structure or ground state is in some doubt; see the notes after the results.", "values": {"spontaneous_polarisation_μC_per_cm2": 0}, "structure": {"cell": {"a": 5.972, "b": 7.636, "c": 11.801, "beta": 117.61}, "sites": [["Ba", "4e", 0.0358, 0.0023, 0.3035], ["Ba", "4e", 0.3156, 0.1533, 0.0742], ["Cr", "4e", 0.3367, 0.7184, 0.0803], ["O", "4e", 0.1477, 0.678, 0.6404], ["O", "4e", 0.2198, 0.6847, 0.4246], ["O", "4e", 0.2992, 0.0089, 0.5758], ["O", "4e", 0.3451, 0.217, 0.8346]], "relaxed_in": "r²SCAN+U (U = 1 eV on Cr)", "starting_structure": "a measured one from the Crystallography Open Database"}, "ground_state": {"method": "r²SCAN+U", "program": "dft", "energy_above_hull_meV_per_atom": 0, "magnetic_order": "ferrimagnetic", "kind_of_order_is_decided_in_this_method": false}, "notes_on_the_results": {"notes": ["The polar starting structure relaxes into one that isn't polar, and so has nothing to reverse.", "The remaining notes are on the crystal's structure and ground state.", "The crystal's relaxation began in space group Pna2_1 with 28 atoms in the primitive cell, and didn't keep that symmetry.", "The magnetic order is undecided, since the lowest states are too close to rank with confidence."]}}